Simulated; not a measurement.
{"formula": "Ba2BiTaO6", "space_group": "C2/m", "property": "point defect", "of": {"defect": "interstitial H"}, "method": {"name": "r²SCAN supercell at one k-point, searched from several starting structures in PBEsol, relaxed in VASP, given its energies by single points in our DFT code, corrected for its size, and set against HSE06's band edges", "program": "VASP 6.6.1 for the supercells' structures, with our DFT code for their energies, our DFT code for the band edges and the permittivity, and pydefect 0.10.1 for the correction", "known_error": "Hydrogen's levels were 0.07 eV from measured ones on average in eight semiconductors, though in wide gaps it came out deep where a shallow state is also seen; formation energies were 0.5 eV off for Schottky and Frenkel pairs, nearly all in halides, and a like calculation of neutral oxygen vacancies was 0.8 eV off. All those tests but the oxygen vacancies' had VASP's energies for the supercells, and not our DFT code's. The cells weren't relaxed again in our DFT code, which would usually change the energies only slightly."}, "notes": ["Charges from +1 to −1 were calculated, in a supercell of 60 atoms whose images lie 10.5 Å apart. There, at one mean-value k-point, away from Γ, VASP relaxed twelve defect structures with PBEsol, and then, with r²SCAN, the best at each charge that the defect held. A relaxation stops, often at its first step in the second functional, once it is predicted to gain under 4 meV more in the first or 8 meV in the second, and that gain is counted. One that runs out of steps may have up to 50 meV left. The size correction (after Kumagai and Oba) uses a static permittivity of 86 to 122 by axis.", "Only its likeliest places were calculated, so a lower one may have been missed. Only the nearest neighbours are listed, so longer bonds may be left out. In such a compound of Bi and Ta, HSE06's gap may be too wide as well as too narrow, and the levels' depths err with it. The edges' error also passes into the formation energies of charged states, and of those with a shallow or localised carrier.", "The remaining notes are on the crystal's structure and ground state.", "With spin–orbit coupling a gap in r²SCAN is usually too narrow, so it needn't be nearer the real one than the gap without."], "caution": "Some of these results are doubtful; see the notes after them.", "structure": {"cell": {"a": 10.462, "b": 6.046, "c": 6.11, "beta": 125.29}, "sites": [["Ba", "4i", 0.2488, 0, 0.7442], ["Bi", "2a", 0, 0, 0], ["Ta", "2d", 0, 0.5, 0.5], ["O", "4i", 0.2712, 0, 0.2073], ["O", "8j", 0.0347, 0.2678, 0.3073]], "relaxed_in": "r²SCAN", "starting_structure": "a calculated one from the Materials Project"}, "values": {"host_band_gap_eV": 3.53, "stable_charges": [1, -1], "transition_levels": [{"charges": "+1/-1", "above_valence_band_eV": 2.21, "below_conduction_band_eV": 1.32}], "formation_energy_with_fermi_level_at_valence_band_top_eV": {"+1": -0.46, "-1": 3.97}, "formation_energy_with_fermi_level_in_mid_gap_eV": 1.31, "growth_for_these_energies": {"favours_the_defect": "most", "chemical_potentials_from_elements_at_0_K_eV": {"H": -0.71}, "in_equilibrium_with": ["the phases into which the crystal would decompose, in its place", "elemental Bi", "solid Ba₂Bi₂O₅ from the Materials Project", "solid BaBi₂O₄ (structure by analogy)", "solid Ba(OH)₂ from the Materials Project"]}}, "ground_state": {"method": "r²SCAN", "program": "our DFT code", "energy_above_hull_meV_per_atom": 10, "magnetic_order": "none"}, "notes_on_the_results": {"notes": ["The perfect crystal gains by a distortion that a defect or a carrier set off in another calculation, so it is probably unstable at 0 K, and these numbers are for the undistorted form.", "Aligned by the mean electrostatic potential, HSE06's valence-band top lies 0.50 eV below r²SCAN's, and its conduction-band bottom 0.20 eV above r²SCAN's, whose gap is 2.84 eV with the supercell's settings. These values leave out spin–orbit coupling, which narrows the ground state's gap by 0.59 eV. Unless it is said below, a deep level stays put while those edges move, so its depth changes by that edge's shift.", "The formation energies and levels are from single points in our DFT code with r²SCAN, at the same k-point, on the structures that VASP relaxed: the perfect cell's and the defect's at charges of +1, 0 and −1, and also as the trapped electron distorts it. The elements' energies are our DFT code's too, as the chemical potentials are. The structures, the spins, the orbitals that decide which states count and the relaxation that follows a capture are VASP's. So are r²SCAN's own gap and band edges above.", "The level (+1/−1) takes more than one electron at once (negative U), and there the charge 0 lies 0.16 eV higher with its electron self-trapped (and its self-interaction taken out).", "At a charge of +1, it has 1 O at 0.97 Å. At a charge of −1, it has 1 Bi at 1.94 Å, 2 O at 2.34 Å and 2 Ba at 2.45 Å.", "These energies put the crystal 10 meV per atom above its competing phases of other formulas, which is within the functional's error, so it is taken as level with them, which narrows the chemical potentials' range or fixes them.", "The following capture's numbers are only for information, and aren't settled, since one of its two states is never stable. At a charge of 0 the defect can capture a hole from the valence-band top, which frees 2.38 eV. The atoms then move, by 4.7 amu^½ Å in mass-weighted distance, and give 1.33 eV to phonons, so the emission peaks at 1.05 eV. Of that relaxation, 0.28 eV is the correction for the cell's size, mostly for the ions' polarisation beyond it. The motion and its forces are only those within the cell. By the forces that set off that motion, the phonons' mean energy is 48 meV, and so the Huang–Rhys factor is 28. That makes the band 0.59 eV wide at half its height in the cold, and 0.70 eV at 300 K. The two states' parabolas cross 0.21 eV up, which is the classical barrier to capture without light. Any error in HSE06's gap passes into these energies. This capture is at the level (+1/0), 2.38 eV above the valence-band top and 1.16 eV below the conduction-band bottom. That isn't among the levels above, since the state at a charge of 0 misses being stable by 0.16 eV where it comes nearest. In that state the electron traps itself. 56% of its orbital is on one Bi, with 14% in all on two O nearby. The Bi's 6 bonds to O, of 2.30 to 2.57 Å, lengthen by between 0.02 and 0.43 Å.", "With the Fermi level at the valence-band top, the formation energy is 1.92 eV at a charge of 0. By these runs that charge is never stable.", "H₂ and O₂ are taken as no richer than at 1000 K and 1 bar, and all else is at 0 K. Steam and hydrogen's other gaseous compounds are counted only as solids at 0 K, so in a crystal that hydrogen reduces easily the true formation energy is higher. With the Fermi level less than 0.46 eV above the valence-band top its energy is below zero, so it would form until it had pushed the Fermi level back.", "The remaining notes are on the crystal's structure and ground state.", "Without spin–orbit coupling, a wide gap in r²SCAN of an oxide of Bi is typically within about 10% of the measured edge of absorption."]}, "run_times": {"this_property": ["Our DFT code, r²SCAN single point, 6 runs: from 7 s (10 atoms, 4×4×4 k-mesh) to 55 s (61 atoms, 1 k-point, spin-polarised) on 4 vCPUs, summing to 2.9 min.", "Our DFT code, HSE06 single point with band energies (10 atoms, 4×4×4 k-mesh, bands at 1 k-point): 62 s on 16 vCPUs (AMD EPYC).", "Our DFT code, r²SCAN single point with band energies, 2 runs (10 atoms, 5×5×5 k-mesh): 13 s (bands at 4 k-points) and 15 s (bands at 16 k-points) on 4 vCPUs.", "Our DFT code, r²SCAN DFPT Γ-point phonons, permittivity and Born charges with their ground state (10 atoms, 105 k-points, further k-points of its own for the field's response): 30 s on 16 vCPUs (AMD EPYC).", "Our DFT code, r²SCAN DFPT Γ-point phonons with their ground state (10 atoms, 7×7×7 k-mesh): 33 s on 16 vCPUs (AMD EPYC).", "pydefect, finite-size charge corrections, 19 runs: 2 to 3 s each on 4 vCPUs, summing to 39 s.", "Its runs, timed or not, include those on the perfect crystal, and any on an element, but not those behind its hull of competing phases."]}}